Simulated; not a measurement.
{"formula": "BaPtZn2Ga", "space_group": "Imm2", "property": "relaxed structure and formation energy", "method": {"name": "r²SCAN", "program": "our DFT code", "known_error": "On alloys and other crystals with few anions or none in our tests, it missed measured formation enthalpies by 0.05 eV per atom and volumes by 1.5% on average. Its competing phases and elements may have used any of our builds. Put on one zero, their energies agreed within 0.13 meV per atom in nine of ten, but about one magnetic run in fifty ended in another state."}, "notes": ["A learned potential took the relaxation's first steps, and DFT finished it. No distortion of lower symmetry was looked for, except any that an order of spins or orbitals brings, so the crystal may be unstable against one.", "The values with spin–orbit coupling rest on a further run, with no atom moved. All the others leave it out. In our tests on six compounds, our DFT code and VASP differed by 0.01 eV per atom on average in the coupling's effect on the formation energy.", "The hull is built from a list of measured and predicted phases of these elements, in the same method. Most of those were relaxed by a learned potential and then loosely by DFT, which in a few left the potential's cell as it was.", "In our tests the cohesive energies of 22 transition metals missed by 0.4 eV per atom on average, and a compound carries its elements' errors in proportion.", "The states at the Fermi level are averaged over about 0.1 eV.", "A label such as Zn1 counts that element's sites, in the structure's order.", "The formation energy is relative to bcc Ba, fcc Pt, hcp Zn and α-Ga.", "Our list of phases has no other structure of this formula, so none was compared."], "structure": {"cell": {"a": 4.407, "b": 4.544, "c": 10.742}, "sites": [["Ba", "2a", 0, 0, 0], ["Pt", "2a", 0, 0, 0.3738], ["Zn", "2a", 0, 0, 0.6171], ["Zn", "2b", 0, 0.5, 0.2547], ["Ga", "2b", 0, 0.5, 0.7541]], "relaxed_in": "r²SCAN", "before_relaxation": {"source": "a calculated one from the Alexandria database", "space_group": "Imm2", "cell": {"a": 4.407, "b": 4.64, "c": 10.92}, "sites": [["Ba", "2a", 0, 0, 0], ["Pt", "2a", 0, 0, 0.3725], ["Zn", "2a", 0, 0, 0.6135], ["Zn", "2b", 0, 0.5, 0.2554], ["Ga", "2b", 0, 0.5, 0.753]]}}, "values": {"formation_energy_eV_per_atom": -0.537, "energy_above_hull_meV_per_atom": 80, "cohesive_energy_eV_per_atom": 3.24, "band_gap_eV": 0.0, "states_at_fermi_level_per_eV_per_atom": 0.43, "unenhanced_sommerfeld_coefficient_mJ_per_K2_per_mol_of_atoms": 1.01, "density_g_per_cm3": 8.23, "volume_Å3_per_atom": 21.51, "magnetic_order": "none", "formation_energy_with_spin_orbit_eV_per_atom": -0.522, "band_gap_with_spin_orbit_eV": 0.0, "states_at_fermi_level_with_spin_orbit_per_eV_per_atom": 0.44, "dimensions_of_bonding": 3, "is_polar": true, "nearest_neighbours_Å": {"Pt–Ga": 2.55, "Pt–Zn": 2.61, "Ba–Zn": 3.41}, "neighbours": {"Ba": "8 Zn (4 at 3.41, 2 at 3.43 and 2 at 3.56 Å), 4 Pt at 3.44 Å and 4 Ga (2 at 3.48 and 2 at 3.51 Å)", "Pt": "2 Ga at 2.55 Å, 3 Zn at 2.61 Å and 4 Ba at 3.44 Å", "Zn1": "1 Pt at 2.61 Å, 2 Zn at 2.65 Å, 2 Ga at 2.71 Å and 4 Ba at 3.41 Å", "Zn2": "2 Pt at 2.61 Å, 2 Zn at 2.65 Å, 4 Ga at 3.16 Å and 4 Ba (2 at 3.43 and 2 at 3.56 Å)", "Ga": "2 Pt at 2.55 Å, 6 Zn (2 at 2.71 and 4 at 3.16 Å) and 4 Ba (2 at 3.48 and 2 at 3.51 Å)"}, "lowest_mixture_of_other_formulas": [{"formula": "BaZn13", "space_group": "Fm-3c", "share_of_atoms": 0.431, "formation_energy_eV_per_atom": -0.216, "structure_is_from": "the Materials Project"}, {"formula": "BaPtGa", "space_group": "P2_13", "share_of_atoms": 0.415, "formation_energy_eV_per_atom": -0.92, "structure_is_from": "OQMD"}, {"formula": "BaPt2Ga2", "space_group": "P2_1/c", "share_of_atoms": 0.154, "formation_energy_eV_per_atom": -0.92, "structure_is_from": "the Materials Project"}], "energy_above_that_mixture_meV_per_atom": 80}, "notes_on_the_results": {"notes": ["No lower state came from starting with parallel spins."]}, "run_times": {"relaxation_and_ground_state": ["The learned potential PET-MAD, first guess at the structure, which DFT may not use (5 atoms): 16 s on 4 vCPUs (AMD EPYC).", "Our DFT code, r²SCAN single point, 5 runs (5 atoms): from 9 s (288 k-points, light settings) to 21 s (864 k-points) on 4 vCPUs (AMD EPYC), summing to 64 s.", "Our DFT code, r²SCAN relaxation (5 atoms, 432 k-points, 6 steps): 26 s on 4 vCPUs (AMD EPYC).", "Our DFT code, r²SCAN single point with band energies (5 atoms, 400 k-points, bands at 327 k-points): 37 s on 4 vCPUs (AMD EPYC).", "Our DFT code, r²SCAN single point with density of states (5 atoms, 243 k-points, 1,944-point k-mesh for the density of states): 13 s on 4 vCPUs (AMD EPYC).", "Our DFT code, r²SCAN+SOC single point with density of states (5 atoms, 243 k-points, 1,944-point k-mesh for the density of states): 34 s on 16 vCPUs (AMD EPYC).", "Together these used 19 vCPU-minutes."]}}